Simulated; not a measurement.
{"step": "SiHCl3* → SiHCl2* + Cl*", "covered_by": "Cl*, 10 in the cell, or 8.5 a nm²", "face": "CoSi(100)", "about": "Part of a network of reactions for the thermal atomic layer deposition of CoSi on itself. The slab was cut from the crystal at rev-vdW-DF2's lattice (a = 4.419 Å), and is 7.5 Å thick, with its lowest 50% of atoms held and Co and Si outermost. In rev-vdW-DF2 it had the lowest surface energy, by only 1 to 3%, of 29 endings of 6 low-index faces that aren't polar, each in its smallest cell, at chemical potentials midway between those of the film's equilibria with its two neighbouring solids. In rev-vdW-DF2's tests of this slab with Cl, CO and an adatom, a finer k-mesh than the energies' moved an energy of adsorption by up to 0.008 eV (0.5%), a wider cell (where the site was the same) by 0.005 eV (0.3%), and more held layers by 0.01 eV (0.7%), where the percentages are of those energies' mean size. The clean slab has no moment in rev-vdW-DF2, but r²SCAN+rVV10 has a magnetic state that is 20 meV an atom lower, which isn't used.", "method": "Plane-wave PAW DFT in our DFT code. rev-vdW-DF2 made the structures and vibrations, from starts that learned potentials proposed, and r²SCAN+rVV10, optB88-vdW and RPBE are single points on those structures. optB88-vdW is close kin to rev-vdW-DF2, so their agreement shows little. RPBE has no dispersion, so it binds large fragments too weakly, to the slab and to each other. A star marks what is adsorbed. Energies are electronic, with no zero-point energy unless they say so. PET-MAD ran with D3 dispersion. The slab is Co48Si48, with its lowest 48 atoms held, in a cell of 1.17 nm² by 25 Å, with a dipole correction. Its k-mesh is 2×2 shifted for structures and 3×3 for energies, which are extrapolated from a Gaussian smearing of 0.2 eV. Each energy had a search for lower electronic states. rev-vdW-DF2's also tested for a magnet, and the other methods have spin only where it found one. In a bond or a structure the slab's atoms are marked (s) and the layer's (l), and z is from the slab's highest atom under the layer alone. Atoms count as bonded within 1.22 times the sum of their covalent radii plus 0.1 Å, and hollows of different stacking aren't told apart. Wavenumbers are with the slab held still, so by the reduced mass the stretch of a bond to one of its atoms is too low, by up to about half where that atom is much the lighter. The layer is held still too, so the stretch of a heavy atom's bond to one of its light atoms can be several times too low. The layer's copies are spectators, and whatever the equation names is added to them. Every structure has that same count, which stay whole on the slab but are arranged anew, and its energy is taken against the layer alone, as its own search arranged it, which needn't be the lowest way. What is added can squeeze the spectators into the rest of a small cell, which can cost more than on a wide face at this coverage. Only a metal atom that is added, bare or in a complex, may bond to spectators, and not if one of its ligands is their like. Any other bond to one counts as another species, and so as another step. Whether such a layer would form, or last at a process's temperature, isn't tested here. Each reactant and product is at its lowest found, in a cell of its own with the whole layer. But SiHCl3* was sought by landing the free molecule, so a lower form may lie behind a barrier. A path may pass through such a form, and the values still count from the given one.", "the_layer_alone_in_rev-vdW-DF2": {"copies_by_their_bonds": {"Cl to 1 Co and 1 Si": 8, "Cl to 1 Si": 2}, "it_rebuilds_the_face": "It moves atoms of the slab by up to about 1.1 Å."}, "search": "The learned potential PET-MAD began 18 scans and 40 guesses with the bonds half made, tried tops in 80 further arrangements of the spectators, and refined the lowest. DFT tried 2 of its lowest paths, and a lower one may exist. Moves between sites, of the spectators too, are taken to be faster than the step.", "known_errors": ["Against 15 barriers of small molecules on Ru, Rh, Ir and NiAl, derived from measurements (three are those of functionals that match molecular beams, one of them RPBE), the mean absolute error was 0.41 eV (46% of the mean size) in rev-vdW-DF2, 0.50 (55%) in r²SCAN+rVV10, 0.35 (39%) in optB88-vdW and 0.16 (18%) in RPBE. On average rev-vdW-DF2 put the 7 from the gas 0.56 eV (77%) too low, the 5 splittings on the surface 0.29 eV (31%) too low and the 3 recombinations 0.28 eV (22%) too high. In rev-vdW-DF2, 29 differences between them of over 0.2 eV (0.87 on average) were 58% off, and 86% had the right sign. So rev-vdW-DF2 missed our pass mark (0.2 eV and 25%, with differences under 50% off and 85% right in sign). RPBE met it. Trends between faces are barely tested. No measured case had a halogen, a precursor or a large ligand, or was on Mo or a silicide.", "That check is of clean faces. Among spectators only two values were checked, water's binding among O on Ru and CO's barrier to burning among O on Rh (with 0.44 of a layer, against the measured 0.5), and the mean absolute error was 0.18 eV (20% of the mean size) in rev-vdW-DF2, 0.33 (37%) in r²SCAN+rVV10, 0.18 (21%) in optB88-vdW and 0.27 (30%) in RPBE. These are too few for a pass.", "A lower arrangement may exist. A fragment that is no step's reactant has seldom had such a start.", "Of 161 random states and tops on covered faces, a search twice as long from another seed found one lower by over 0.1 eV for 29 (18%), by 1.12 eV at most, and only a higher one for 25. It found one for 1 of the 2 that had none.", "In 14 random cases with no spin in the narrower cells, VASP's r²SCAN+rVV10 gave the saddles' heights over their two ends within 0.008 eV of this program's on average (1.0% of their mean size), and 0.04 eV at worst."], "outcome": "The top is a saddle that was converged on DFT's forces, with a negative curvature along its mode. DFT relaxations from its two sides gave the structures before and after it. Those could stop at 0.05 eV/Å, so either may be a shelf and no true minimum.", "top_above_the_reactants_eV": {"covered": {"rev-vdW-DF2": 2.62, "r²SCAN+rVV10": 2.65, "optB88-vdW": 3.14, "RPBE": 4.37, "range": "1.75 eV, 55% of their mean size (0.52 eV without RPBE)"}}, "top_above_the_free_molecule_eV": {"covered": {"rev-vdW-DF2": 2.27, "r²SCAN+rVV10": 2.28, "optB88-vdW": 2.66, "RPBE": 4.58, "range": "2.31 eV, 78% of their mean size (0.39 eV without RPBE)", "signs": "agree"}, "clean": {"r²SCAN+rVV10": -1.27, "optB88-vdW": -0.98, "RPBE": 0.11}}, "top_above_the_products_eV": {"covered": {"rev-vdW-DF2": 0.58, "r²SCAN+rVV10": 0.43, "optB88-vdW": 0.92, "RPBE": 0.8, "range": "0.49 eV, 72% of their mean size (0.49 eV without RPBE)"}, "clean": {"r²SCAN+rVV10": 0.88, "optB88-vdW": 0.73}}, "reaction_energy_eV": {"covered": {"rev-vdW-DF2": 2.04, "r²SCAN+rVV10": 2.22, "optB88-vdW": 2.22, "RPBE": 3.57, "range": "1.53 eV, 61% of their mean size (0.18 eV without RPBE)", "signs": "agree"}, "clean": {"r²SCAN+rVV10": -0.89, "optB88-vdW": -0.51, "RPBE": -0.68}}, "rise_of_the_top_from_the_clean_face_eV": {"r²SCAN+rVV10": 3.55, "optB88-vdW": 3.63, "RPBE": 4.46, "signs": "agree"}, "rates": {"about": "By transition-state theory, at kT/h over the highest in free energy of the top and the two sides, with no tunnelling, diffusion or count of equivalent paths. Where two fragments meet, a constant is per site, and is to be multiplied by both coverages. The adsorbate's atoms vibrate harmonically on a rigid slab, with imaginary modes and those under 50 cm⁻¹ raised to that, which understates the entropy of what is loosely bound. They leave out the layer's own vibrations and the entropy of its arrangements.", "°C": [200, 300, 400], "forward": {"rev-vdW-DF2_zero_point_change_to_the_top_eV": -0.05, "rev-vdW-DF2_prefactor_over_the_top_at_300_°C_per_s": "8.8e+10", "log10_rate_constant_per_s": {"rev-vdW-DF2": [-16.4, -11.6, -8.3], "r²SCAN+rVV10": [-16.7, -11.9, -8.5], "optB88-vdW": [-21.9, -16.2, -12.2], "RPBE": [-35.1, -27.1, -21.4], "range": [18.7, 15.5, 13.1], "range_without_RPBE": [5.5, 4.6, 3.9]}}, "backward": {"rev-vdW-DF2_zero_point_change_to_the_top_eV": -0.04, "rev-vdW-DF2_prefactor_over_the_top_at_300_°C_per_s": "3.8e+12", "log10_rate_constant_per_s": {"rev-vdW-DF2": [6.9, 7.9, 8.6], "r²SCAN+rVV10": [8.4, 9.2, 9.7], "optB88-vdW": [3.2, 4.9, 6.0], "RPBE": [4.5, 5.9, 6.9], "range": [5.2, 4.3, 3.7], "range_without_RPBE": [5.2, 4.3, 3.7]}}, "from_the_gas": {"about": "Of an ideal gas that is trapped at every collision, and then either leaves or takes this step, on 15 sites a nm². It assumes a free way to where the path begins, which may be a ready hole in the layer, so the real chance may be orders of magnitude lower.", "collisions_per_site_and_s_at_10_Pa": [6900.0, 6300.0, 5800.0], "log10_chance_per_collision_if_the_way_in_is_free": {"rev-vdW-DF2": [-29.3, -24.9, -21.9], "r²SCAN+rVV10": [-29.4, -25.0, -21.9], "optB88-vdW": [-33.4, -28.4, -24.8], "RPBE": [-53.9, -45.3, -39.2], "range": [24.6, 20.4, 17.3], "range_without_RPBE": [4.1, 3.5, 2.9]}}}, "in_rev-vdW-DF2": {"apart": {"SiHCl3*": "it lies clear of the slab", "Cl*": "Cl to 1 Co and 1 Si", "SiHCl2*": "Si to 1 Co"}, "along_the_path": {"before": {"eV_against_the_top_on_the_structures_mesh": -1.39, "parting_Si2–Cl4_Å": 2.09, "bonded": "Si to 1 Co; H to 1 Co"}, "top": {"eV_against_the_top_on_the_structures_mesh": 0.0, "parting_Si2–Cl4_Å": 3.09, "bonded": "Si to 1 Co; H to 1 Co; Cl to 2 Co"}, "after": {"eV_against_the_top_on_the_structures_mesh": -0.01, "parting_Si2–Cl4_Å": 3.29, "bonded": "Si to 1 Co; H to 1 Co; Cl to 2 Co"}}, "at_the_top": {"bonds_to_the_slab_Å": {"Si2–Co(s)": [2.18], "H3–Co(s)": [1.57], "Cl4–Co(s)": [2.31, 2.63]}, "own_bonds_Å": {"Cl1–Si2": 2.06, "Si2–H3": 1.77, "Si2–Cl5": 2.05}, "bader_charge_e": -0.21, "bader_charges_e": {"Cl1": -0.68, "Si2": 1.9, "H3": -0.28, "Cl4": -0.47, "Cl5": -0.68}, "work_function_eV": {"the_layer_alone": 5.66, "with_it": 5.83}, "wavenumbers_cm-1": "28 54 86 103 143 161 176 204 229 269 513 532 562 781 1647", "to_the_nearest_spectators_Å": ["Cl1–Cl(l) 3.02", "Cl5–Cl(l) 3.03", "Cl4–Cl(l) 3.13"], "structure_Å": "Cl1 0.00 0.00 2.97; Si2 -1.22 0.80 1.51; H3 -0.28 1.87 0.45; Cl4 -2.30 -2.02 0.84; Cl5 -2.44 1.84 2.79; Co(s) -0.99 1.01 -0.65; Co(s) -1.57 -2.70 -1.59; Co(s) -3.99 -2.23 -0.72; Cl(l) 0.91 -2.09 0.98; Cl(l) -4.34 0.98 0.60; Cl(l) -5.42 -1.92 1.08"}}, "notes": ["SiHCl3* is bound differently on the clean face (Si to 1 Co; Cl to 1 Co (×2)), so the two faces' values are of unlike states.", "In RPBE the reactant lies above the free molecule at this structure, so barriers and rates from that state mean little there."], "doubts": ["The barrier to getting through the layer from the gas has no estimate here, and may be what limits this step.", "Some of these results are doubtful; see the notes after them."], "notes_on_the_results": {"doubts": ["SiHCl3*, with the layer, moves an atom of the slab by about 1.15 Å, so it doesn't simply lie on the face as that was cut.", "SiHCl3* on the clean face has a pose 0.54 eV lower in rev-vdW-DF2 that counts as broken, though its Si–H distance is only 1.91 Å, so its energy depends on where a bond is taken to end.", "In rev-vdW-DF2 4 of 5 starts of SiHCl3* on the clean face didn't stay as they were. The lowest of those became SiCl3* + H*, 0.54 eV below the given state, which may be short-lived.", "On PET-MAD 16 of 112 starts of SiHCl3* on the clean face broke up, so it may split as it lands. Its state is only the lowest that stayed whole.", "Cl*, with the layer, moves an atom of the slab by about 1.21 Å, so it doesn't simply lie on the face as that was cut.", "SiHCl2*, with the layer, moves an atom of the slab by about 1.22 Å, so it doesn't simply lie on the face as that was cut.", "SiHCl2* has a moment, but r²SCAN+rVV10 would make the whole slab a magnet. So that method ran without spin, and its energy includes rev-vdW-DF2's change with spin, of -0.01 eV.", "On a rigid slab the saddle has no imaginary mode, so its lowest one is left out of the rates."]}, "run_times": ["a search for a fragment's layers with the learned potential PET-MAD (114 atoms): 3,923 s on 16 vCPUs (AMD EPYC).", "anneals by molecular dynamics, and relaxations with a learned potential, and not DFT (106 atoms): 85 s on one shared H100.", "relaxations with a learned potential, and not DFT (106 atoms): 1 s on one shared H100.", "rev-vdW-DF2 relaxation of a slab in our DFT code, 5 runs (106 atoms): 100 to 151 s each on 16 vCPUs (AMD EPYC).", "rev-vdW-DF2 single point on a slab in our DFT code, with a search for lower electronic states, 3 runs (106 to 111 atoms): 36 to 604 s each on 16 vCPUs (AMD EPYC).", "a search for a fragment's poses with the learned potential PET-MAD (101 atoms): 1,091 s on 16 vCPUs (AMD EPYC).", "a search for a step's saddles with the learned potential PET-MAD, 2 runs (101 to 111 atoms): 1,135 to 1,724 s each on 16 vCPUs (AMD EPYC, Intel Xeon).", "a search for a fragment's poses among spectators with the learned potential PET-MAD (111 atoms): 1,781 s on 16 vCPUs (AMD EPYC).", "rev-vdW-DF2 search for a saddle and its ends in our DFT code, with the learned potential PET-MAD choosing the steps (111 atoms): 2,192 s on 16 vCPUs (Intel Xeon).", "r²SCAN+rVV10 single point on a slab in our DFT code, with a search for lower electronic states, 2 runs (106 to 111 atoms): 188 s each on 16 vCPUs (AMD EPYC).", "optB88-vdW single point on a slab in our DFT code, with a search for lower electronic states, 2 runs (106 to 111 atoms): 56 to 58 s each on 16 vCPUs (AMD EPYC).", "RPBE single point on a slab in our DFT code, with a search for lower electronic states, 2 runs (106 to 111 atoms): 47 to 102 s each on 16 vCPUs (AMD EPYC, Intel Xeon).", "rev-vdW-DF2 force constants of an adsorbate by finite differences in our DFT code (111 atoms): 573 s on 16 vCPUs (AMD EPYC)."]}